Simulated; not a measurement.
{"formula": "Tl", "space_group": "P6_3/mmc", "property": "sound speeds, the Debye temperature, and rough estimates of the thermal conductivity", "method": {"name": "Christoffel's equation for sound, starting from the crystal as relaxed in OFR2", "program": "VASP 6.6.1", "run_in": "OFR2", "by_quantity": ["Debye temperature, longitudinal speed of sound, transverse speed of sound: OFR2, from the elastic constants"], "in_general": "The elastic constants, from strained cells in the ground state's own method, give the speeds and the Debye temperature. Cahill's model gives the conductivity of a glass, and Slack's formula a rough one for the crystal, with no scattering calculated and the anharmonicity guessed from Poisson's ratio. In our test on 51 measured crystals, with r²SCAN's elastic constants, Slack's was typically off by a factor of 2.6, either way. The ground state's own program gives the stresses. Our own scripts fit the elastic constants to them, and apply the published formulas."}, "structure": {"cell": {"a": 3.483, "c": 5.502}, "sites": [["Tl", "2c", "1/3", "2/3", 0.25]], "relaxed_in": "OFR2", "starting_structure": "a measured one from the Crystallography Open Database"}, "values": {"longitudinal_sound_speed_of_a_polycrystal_in_km/s": 1.92, "shear_sound_speed_of_a_polycrystal_in_km/s": 0.73, "Debye_mean_of_the_sound_speeds_in_km/s": 0.8, "highest_sound_speed_in_any_direction_in_km/s": 2.19, "lowest_sound_speed_in_any_direction_in_km/s": 0.55, "acoustic_impedance_of_a_polycrystal_in_MRayl": 22.6, "Debye_temperature_from_the_elastic_constants_in_K": 78, "least_lattice_thermal_conductivity_at_300_K_by_Cahill's_model_in_W/(m_K)": 0.2, "lattice_thermal_conductivity_at_300_K_by_Slack's_formula_in_W/(m_K)": null}, "notes_on_the_results": {"notes": ["Sound, from the elastic constants by VASP's OFR2: in a polycrystal 1.92 km/s lengthwise and 0.73 in shear, from a bulk modulus of 35.1 GPa, a shear modulus of 6.2 GPa and a density of 11.74 g/cm³. Its acoustic impedance is 22.6 MRayl.", "The three waves' speeds in km/s are 1.85, 0.82 and 0.55 along a; 2.19, 0.82 and 0.82 along c. Over all directions they range from 0.55 to 2.19.", "Debye temperature: 78 K, from a mean speed of 0.80 km/s, which is over the single crystal's directions and weights the slowest waves most.", "Cahill's model gives 0.20 W/(m K) at 300 K for the conductivity that its lattice would have as a glass, which is roughly the least that it could have.", "In OFR2 it is a metal, whose electrons carry and scatter heat, so Slack's estimate is left out."]}, "run_times": {"this_calculation": ["The learned potential PET-OMat, finite-difference Hessian to precondition DFT's relaxation, 4 runs (2 atoms): 1 to 12 s each on 4 vCPUs (AMD EPYC), summing to 25 s.", "VASP, OFR2 relaxation in a fixed cell for the elastic constants, 2 runs (2 atoms, 7,935 k-points, 1 step): 1.8 min each on 16 vCPUs (AMD EPYC).", "VASP, OFR2 relaxation in a fixed cell for the elastic constants, 2 runs (2 atoms, 7,935 k-points, 3 steps): 8.0 min to 2.0 h each on 32 vCPUs (AMD EPYC).", "Together these used 70 vCPU-hours."]}}